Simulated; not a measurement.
{"formula": "Fe2Al4Si5O18", "space_group": "Cccm", "property": "refractive index and optical absorption", "method": {"name": "r²SCAN+U by independent particles, moved to HSE06's gap, without excitons, local fields, phonons or spin–orbit coupling", "program": "dft", "known_error": "We have no test on magnets, and in our tests on 54 other crystals with direct gaps over 1.2 eV, it missed the refractive index measured below the gap by 3% on average."}, "notes": ["In a magnet one shift for all transitions is crude, and those within an ion's own shell, which colour many such crystals, are missing.", "The onsets share the error of HSE06's gap. In our tests on 44 magnetic insulators of 3d metals, HSE06 missed the measured gap, mostly an edge of absorption, by 0.7 eV on average, and was usually too wide.", "The remaining notes are on the crystal's structure and ground state.", "In our tests on oxides, the gap in r²SCAN with a U missed measured ones by 0.5 eV on average, and was about as often too wide as too narrow.", "r²SCAN+U can choose the wrong magnetic order, or give one to a crystal that really has none."], "caution": "The crystal's structure or ground state is in some doubt; see the notes after the results.", "values": {"refractive_index_at_long_wavelengths": 1.55, "electronic_permittivity": 2.4, "refractive_index_at_589_nm": 1.56, "refractive_index_at_589_nm_by_polarisation": {"along a": 1.56, "along b": 1.57, "along c": 1.55}, "birefringence_at_long_wavelengths": 0.018, "birefringence_at_589_nm": 0.019, "abbe_number": 65, "onset_of_direct_absorption_at_1_per_μm_eV": 5.68, "onset_above_band_gap_eV": 1.52, "onset_of_direct_absorption_at_10_per_μm_eV": 7.51, "direct_absorption_at_589_nm_per_μm": 0, "efficiency_of_an_ideal_solar_cell_0.5_μm_thick_by_direct_absorption_percent": 0.0}, "measured": ["Measured: refractive index 1.57 (sekaninaite, orthorhombic, at 589 nm)."], "structure": {"cell": {"a": 9.861, "b": 17.274, "c": 9.303}, "sites": [["Fe", "8h", 0, 0.1632, 0.25], ["Al", "8k", 0.25, 0.25, 0.2497], ["Al", "8l", 0.193, 0.0498, 0], ["Si", "4a", 0, 0, 0.25], ["Si", "8l", 0.0793, 0.3097, 0], ["Si", "8l", 0.2334, 0.6346, 0], ["O", "8l", 0.0759, 0.6618, 0], ["O", "8l", 0.1867, 0.3784, 0], ["O", "8l", 0.2488, 0.5435, 0], ["O", "16m", 0.0851, 0.061, 0.1516], ["O", "16m", 0.1041, 0.2553, 0.1421], ["O", "16m", 0.1964, 0.1731, 0.3575]], "relaxed_in": "r²SCAN+U (U = 2.5 eV on Fe)", "starting_structure": "a measured one from the Crystallography Open Database"}, "ground_state": {"method": "r²SCAN+U", "program": "dft", "energy_above_hull_meV_per_atom": 6, "magnetic_order": "antiferromagnetic", "kind_of_order_is_decided_in_this_method": false}, "notes_on_the_results": {"notes": ["Every transition is moved up by 0.71 eV, which makes the least direct gap 4.16 eV, as in HSE06. That is also its band gap.", "The transition across r²SCAN+U's least direct gap, at Γ, is forbidden or nearly so: its Kane energy 2|p|²/m is under 0.01 eV. No transition at that point up to 3.0 eV higher has a mean Kane energy of 1 eV.", "Direct absorption that is under 1 per μm, but can still matter in a thick piece, begins at the least direct gap of 4.16 eV.", "Some polarisation reaches 1 per μm at 5.62 eV, and each has done so by 5.77 eV. But they don't all reach it at once until 6.41 eV. By axis, it is first reached at 5.62 eV along a, 5.77 eV along b and 5.67 eV along c.", "The remaining notes are on the crystal's structure and ground state.", "The magnetic order is undecided, since the lowest states are too close to rank with confidence.", "The gap depends on the order: in r²SCAN+U and on the same k-points, another state, with a net moment of 4.0 μB per formula unit, has a gap that is 0.16 eV narrower."]}, "run_times": {"this_property": ["HSE06 single point with band energies (58 atoms, 8 k-points, bands at 2 k-points, spin-polarised): 2.0 min on 32 vCPUs (AMD EPYC).", "r²SCAN+U single point with independent-particle optics, 2 runs (58 atoms, 72 k-points, spin-polarised): 3.8 min (1 k-point for the optics, 110 empty bands) and 81 min (190 empty bands) on 16 vCPUs (AMD EPYC).", "Together these used 24 vCPU-hours."]}}